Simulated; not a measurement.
{"formula": "CsPaI6", "space_group": "R-3m", "property": "band gap", "method": {"name": "HSE06, without phonons or spin–orbit coupling, but for the values that name the coupling", "program": "dft", "known_error": "In our three tests on gaps that end in an empty f level, HSE06 without spin–orbit coupling lay 0 to 1.1 eV above the measured optical gap."}, "notes": ["HSE06's band edges were sought on its k-mesh, at points where the ground state's bands lie at or near their edges, and where its own levels pointed to a narrower gap. So a place that symmetry doesn't fix is usually taken from those bands, and is only rough.", "The change that spin–orbit coupling makes to the gap is from HSE06 made self-consistent with it.", "Coordinates of k are in the reciprocal axes of the conventional cell.", "The remaining notes are on the crystal's structure and ground state.", "Few compounds of Pa have been made, so a missing competing phase is likelier than usual."], "structure": {"cell": {"a": 11.3, "c": 10.281}, "sites": [["Cs", "3a", 0, 0, 0], ["Pa", "3b", 0, 0, 0.5], ["I", "18h", 0.1224, 0.8776, 0.6647]], "relaxed_in": "r²SCAN+rVV10", "starting_structure": "a calculated one from the Alexandria database"}, "values": {"band_gap_eV": 2.21, "gap_type": "indirect, but nearly direct", "valence_top_at": "Γ", "conduction_bottom_at": "near k = (0, 0.08, 0.67)", "least_direct_gap_eV": 2.22, "least_direct_gap_at": "Γ", "band_gap_with_spin_orbit_eV": 2.02, "least_direct_gap_with_spin_orbit_eV": 2.04}, "ground_state": {"method": "r²SCAN+rVV10", "program": "dft", "energy_above_hull_meV_per_atom": 0, "band_gap_eV": 1.24, "band_gap_with_spin_orbit_eV": 1.09, "magnetic_order": "none"}, "notes_on_the_results": {"notes": ["The remaining notes are on the crystal's structure and ground state.", "The crystal's relaxation began in space group C2/m with 8 atoms in the primitive cell, and ended within 0.03 Å of the higher symmetry of space group R-3m."]}, "run_times": {"this_property": ["HSE06 single point with band energies, 2 runs (8 atoms): 52 s (12 k-points, bands at 1 k-point) and 4.6 min (48 k-points, bands at 3 k-points) on 16 vCPUs (Intel Xeon).", "HSE06+SOC single point with band energies (8 atoms, 12 k-points, bands at 1 k-point): 6.6 min on 16 vCPUs (Intel Xeon).", "Together these used 3.2 vCPU-hours."]}}